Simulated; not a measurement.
{"formula": "Ra3MnNb2O9", "space_group": "P-3m1", "property": "altermagnetism and spin splitting", "method": {"name": "r²SCAN+U (U = 1.7 eV on Mn)", "program": "dft", "known_error": "Its classing of a given order agreed with a second analysis for all 137 antiferromagnets in our tests, so it is as sure as the calculated order and structure."}, "notes": ["These values belong to the calculated collinear order, which may well not be the real one, and another order would have others.", "The values leave out spin–orbit coupling.", "The remaining notes are on the crystal's structure and ground state.", "Nearly all the compounds of Ra from which the hull is built are copies of like elements' compounds, so a missing competing phase is likelier than usual.", "In our tests on oxides of divalent Mn or Ni, the gap in r²SCAN with a U was mostly too narrow, by up to 1.8 eV.", "r²SCAN+U can choose the wrong magnetic order, or give one to a crystal that really has none."], "structure": {"cell": {"a": 5.907, "c": 7.257}, "sites": [["Ra", "1a", 0, 0, 0], ["Ra", "2d", "1/3", "2/3", 0.3338], ["Mn", "1b", 0, 0, 0.5], ["Nb", "2d", "1/3", "2/3", 0.8259], ["O", "3e", 0.5, 0, 0], ["O", "6i", 0.1755, 0.8245, 0.6806]], "relaxed_in": "r²SCAN+U (U = 1.7 eV on Mn)", "starting_structure": "a guess, made by putting other elements into another crystal's structure, with its cell estimated from like compounds, by learned potentials and a fit to DFT's volumes"}, "values": {"is_altermagnet": false, "largest_spin_moment_within_a_sphere_μB": 4.29}, "ground_state": {"method": "r²SCAN+U", "program": "dft", "energy_above_hull_meV_per_atom": 0, "magnetic_order": "antiferromagnetic"}, "notes_on_the_results": {"notes": ["In the calculated order, spins are opposed in 2/3 of the Mn–Mn pairs at 5.91 Å and in none at 7.26 Å. The real crystal's pattern can be another.", "It isn't an altermagnet, since a translation takes one spin's atoms to the other's, which makes the two spins' bands the same at every k-point. None of the orders that were searched is one."]}}